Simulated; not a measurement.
{"formula": "Co0.492Au0.508", "space_group": "Fm-3m", "property": "random alloy", "of": {"alloy": "Co1-xAux", "x": 0.508}, "method": {"name": "r²SCAN on a special quasirandom cell of 63 atoms, at 0 K and without the entropy of mixing", "program": "The DFT code, and icet 4.0 for the arrangement", "known_error": "In our tests on eight alloys of two metals, the mixing energy missed the measured or fitted one by 17 meV per atom on average, and by 48 in Cu–Au; but only one of those (Fe–V) had Cr, Fe or Co, and in other tests the formation energies of several compounds of these metals were 100 to 200 meV per atom off."}, "notes": ["The cell's spins were started in the ferromagnetic order that was found for Co. No other start was tried, so a lower state may exist, and a real alloy's spins may be disordered. The mixing energy is taken from each end member's own lowest state, which for Au has no moments.", "In our tests on metals, r²SCAN made strong magnets' moments 14% too large on average, and gave moments to many that have no magnetic order, which can also shift a mixing energy.", "The distances are means over each shared site's 12 nearest atoms.", "The formation energy is relative to fcc Au and ferromagnetic fcc Co (lower in r²SCAN than its usual form).", "r²SCAN puts the magnetic metals Cr, Fe and Co too low in energy beside many of their compounds, so one that has been made can seem unstable, most of all where that element is among its competing phases. In our tests, the formation energies of CoSb, Co₂P, Zr₂Co, HfCo₂, FeGe, FeSi and Cr₃Si lay about 0.1 to 0.2 eV per atom above measured ones, but those of Pt's alloys with Cr or Fe (CrPt₃, FePt, FePt₃ and Fe₃Pt) lay about as far below."], "values": {"mixing_energy_meV_per_atom": 196.8, "interaction_parameter_eV_per_shared_site": 0.787, "formation_energy_eV_per_atom": 0.197, "net_spin_moment_μB_per_atom": 0.98, "mean_sizes_of_spin_moments_in_atomic_spheres_μB": {"Co": 2.06}, "density_g_per_cm3": 14.54, "volume_Å3_per_atom": 14.74, "volume_above_vegards_law_percent": 5.5, "mean_nearest_neighbour_distances_Å": {"Co–Co": 2.66, "Co–Au": 2.77, "Au–Au": 2.82}}, "structure": {"cell": {"a": 3.892}, "sites": [[{"Co": 0.492, "Au": 0.508}, "4a", 0, 0, 0]], "relaxed_in": "r²SCAN", "starting_structure": "one between the relaxed Co and Au, both begun in the structure of Co, which is a measured one from the Crystallography Open Database"}, "ground_state": {"method": "r²SCAN", "program": "dft", "energy_above_hull_meV_per_atom": 197}, "notes_on_the_results": {"notes": ["The mixing energy takes the end members on their usual meshes, and would be 198.0 meV per atom with them on the cell's own k-points. In our tests on small cells of metals, the k-points left errors of up to 4 meV per atom in the mixing energy.", "The structure is the supercell's average, in Co's symmetry, and the atoms lie up to 0.46 Å from its sites. A learned potential took the relaxation's first steps, and DFT finished it."]}, "run_times": {"this_property": ["r²SCAN single point, 17 runs: from 1 s (1 atom, 14×14×14 k-mesh, light settings) to 96 s (1 atom, 7,560 k-points, spin-polarised) on 4 vCPUs, summing to 3.4 min.", "r²SCAN single point (63 atoms, 120 k-points, spin-polarised): 11 h on 32 vCPUs (AMD EPYC).", "r²SCAN relaxation, 9 runs: from 2 s (1 atom, 2,000 k-points, 4 steps) to 49 s (2 atoms, 4,000 k-points, spin-polarised, 8 steps) on 4 vCPUs, summing to 2.8 min.", "r²SCAN relaxation, 3 runs (spin-polarised, 5 steps): from 19 s (2 atoms, 10,976 k-points) to 14 h (63 atoms, 48 k-points) on 16 vCPUs (AMD EPYC), summing to 14 h.", "r²SCAN single point with band energies, 2 runs (1 atom): 2 s (14×14×14 k-mesh, bands at 332 k-points) and 11 s (27×27×27 k-mesh, bands at 515 k-points, spin-polarised) on 4 vCPUs.", "The learned potential PET-MAD, first guess at the structure, which DFT may not use (1 atom): 7 s on 4 vCPUs (AMD EPYC).", "The learned potential PET-OMat, relaxations of the shaken end members, with the choice of their supercell (63 atoms): 59 s on 4 vCPUs (AMD EPYC).", "icet and the learned potential PET-OMat, search for a special quasirandom structure, and its relaxation to start DFT from (63 atoms): 25 s on 4 vCPUs (Intel Xeon).", "r²SCAN relaxation, with its SCF unconverged, 3 runs (63 atoms, 48 k-points, spin-polarised): 1.8 to 4.5 h each on 16 vCPUs (AMD EPYC), summing to 11 h.", "r²SCAN relaxation, out of memory, 3 runs (63 atoms, 48 k-points, spin-polarised): 10 to 13 s each on 32 vCPUs (AMD EPYC), summing to 35 s.", "r²SCAN relaxation, unconverged, 2 runs (63 atoms, 48 k-points, spin-polarised, 6 steps): 7.8 to 15 h each on 16 vCPUs (AMD EPYC).", "r²SCAN single point, with its SCF unconverged (63 atoms, 120 k-points, spin-polarised): 9.3 h on 32 vCPUs (AMD EPYC).", "r²SCAN single point, out of memory (63 atoms, 120 k-points, spin-polarised): 19 s on 32 vCPUs (AMD EPYC).", "Together these used 1422 vCPU-hours.", "Its runs, timed or not, include those on its pure end members."]}}